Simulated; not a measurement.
{"formula": "U4Os7Ge6", "space_group": "Im-3m", "property": "relaxed structure and formation energy", "method": {"name": "r²SCAN", "program": "dft", "known_error": "On compounds of Pa to Cm in our tests, with or without rVV10, it missed over 50 measured formation enthalpies by 0.07 to 0.08 eV per atom and 147 volumes by 2.2% on average. Its competing phases and elements may have used any of our builds. Put on one zero, their energies agreed within 0.13 meV per atom in nine of ten, but about one magnetic run in fifty ended in another state."}, "notes": ["A learned potential took the relaxation's first steps, and DFT finished it. No distortion of lower symmetry was looked for, except any that an order of spins or orbitals brings, so the crystal may be unstable against one.", "The values with spin–orbit coupling rest on a further run, with no atom moved and the spins started along c. All the others leave it out. With Pa to Cm we haven't tested the coupling's effect on the formation energy against measurement, and it can differ much between functionals and between programs.", "The hull is built from a list of measured and predicted phases of these elements, in the same method. Most of those were relaxed by a learned potential and then loosely by DFT, which in a few left the potential's cell as it was.", "In our tests the cohesive energies of 22 transition metals missed by 0.4 eV per atom on average, and a compound carries its elements' errors in proportion.", "In our tests the cohesive energies of Th to Cm missed by up to 1 eV per atom.", "The states at the Fermi level are averaged over about 0.1 eV.", "A label such as Os1 counts that element's sites, in the structure's order.", "The formation energy is relative to α-U, hcp Os and diamond Ge.", "Our list of phases has no other structure of this formula, so none was compared.", "A partly filled 5f shell has several states in r²SCAN, and a calculation can end in one that is up to 0.1 eV per atom above the lowest, with another gap and another ranking of the magnetic orders. In our tests, r²SCAN's volumes for metals with moments on uranium ran from 4% too small to 7% too large.", "The moments on uranium are the spins alone, without the orbital moment, which opposes the spin and is usually as large or larger. The real moments on uranium, and their order, may be quite different, and in many such metals they vanish.", "Uranium has no stable isotope, so this crystal is radioactive.", "DFT can miss strong correlation in the 5f bands of uranium, so the real states at the Fermi level may be quite different.", "r²SCAN can give a metal moments that are too large, or that the real one lacks, and can choose the wrong order."], "structure": {"cell": {"a": 8.348}, "sites": [["U", "8c", 0.25, 0.25, 0.25], ["Os", "2a", 0, 0, 0], ["Os", "12d", 0.25, 0, 0.5], ["Ge", "12e", 0.3102, 0, 0]], "relaxed_in": "r²SCAN", "before_relaxation": {"source": "a calculated one from the Materials Project", "space_group": "Im-3m", "cell": {"a": 8.341}, "sites": [["U", "8c", 0.25, 0.25, 0.25], ["Os", "2a", 0, 0, 0], ["Os", "12d", 0.25, 0, 0.5], ["Ge", "12e", 0.3078, 0, 0]]}}, "values": {"formation_energy_eV_per_atom": -0.432, "energy_above_hull_meV_per_atom": 0, "cohesive_energy_eV_per_atom": 6.43, "band_gap_eV": 0.0, "states_at_fermi_level_per_eV_per_atom": 1.08, "unenhanced_sommerfeld_coefficient_mJ_per_K2_per_mol_of_atoms": 2.56, "density_g_per_cm3": 15.52, "volume_Å3_per_atom": 17.11, "magnetic_order": "ferromagnetic", "kind_of_order_is_decided_in_this_method": true, "net_moment_μB_per_formula_unit": 7.33, "formation_energy_with_spin_orbit_eV_per_atom": -0.463, "band_gap_with_spin_orbit_eV": 0.0, "states_at_fermi_level_with_spin_orbit_per_eV_per_atom": 1.08, "dimensions_of_bonding": 3, "is_polar": false, "nearest_neighbours_Å": {"Os–Ge": 2.59, "U–Os": 2.95}, "neighbours": {"U": "6 Os at 2.95 Å and 6 Ge at 2.99 Å [distorted cuboctahedron]", "Os1": "6 Ge at 2.59 Å [octahedron]", "Os2": "4 Ge at 2.62 Å, 4 Os at 2.95 Å and 4 U at 2.95 Å", "Ge": "5 Os (1 at 2.59 and 4 at 2.62 Å) and 4 U at 2.99 Å"}, "shortest_distances_of_other_pairs_Å": {"Ge–Ge": 3.17}, "lowest_mixture_of_other_formulas": [{"formula": "UOs2Ge2", "space_group": "I4/mmm", "share_of_atoms": 0.588, "formation_energy_eV_per_atom": -0.316, "structure_is_by_analogy": true}, {"formula": "UOsGe", "space_group": "P2_1/m", "share_of_atoms": 0.353, "formation_energy_eV_per_atom": -0.388, "structure_is_by_analogy": true}, {"formula": "Os", "share_of_atoms": 0.059}], "energy_above_that_mixture_meV_per_atom": -109}, "notes_on_the_results": {"notes": ["The relaxed crystal is itself among the listed phases, one from the Materials Project, and the Materials Project or the COD lists a sample in its space group."]}, "run_times": {"relaxation_and_ground_state": ["The learned potential PET-OMat, first guess at the structure, which DFT may not use (17 atoms): 9 s on 4 vCPUs (AMD EPYC).", "r²SCAN single point, 2 runs (17 atoms): 14 s (6×6×6 k-mesh, light settings) and 15 s (32 k-points, spin-polarised) on 4 vCPUs (AMD EPYC).", "r²SCAN single point, 5 runs (spin-polarised): from 13 s (17 atoms, 7×7×7 k-mesh) to 2.5 min (68 atoms, 64 k-points, light settings) on 16 vCPUs (AMD EPYC), summing to 5.3 min.", "r²SCAN relaxation (17 atoms, 6×6×6 k-mesh, spin-polarised, 6 steps): 1.8 min on 16 vCPUs (AMD EPYC).", "r²SCAN single point, 2 runs (17 atoms, spin-polarised, light settings): 78 s (6×6×6 k-mesh) and 87 s (256 k-points) on 4 vCPUs (AMD EPYC).", "r²SCAN single point, 2 runs (34 atoms, spin-polarised): 64 s (108 k-points, light settings) and 93 s (256 k-points) on 16 vCPUs (AMD EPYC).", "r²SCAN single point with band energies (17 atoms, 7×7×7 k-mesh, bands at 47 k-points, spin-polarised): 24 s on 16 vCPUs (AMD EPYC).", "r²SCAN single point with density of states (17 atoms, 4×4×4 k-mesh, 8×8×8 k-mesh for the density of states, spin-polarised): 32 s on 16 vCPUs (AMD EPYC).", "r²SCAN+SOC single point with density of states (17 atoms, 4×4×4 k-mesh, 8×8×8 k-mesh for the density of states): 81 s on 16 vCPUs (AMD EPYC).", "Together these used 3.4 vCPU-hours."]}}